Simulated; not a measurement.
{"formula": "BaZnSnF6", "space_group": "P3", "property": "dielectric response", "method": {"name": "r²SCAN perturbation theory, at 0 K", "program": "dft", "known_error": "In our tests against measurements, in r²SCAN, electronic permittivities of main-group and closed-shell compounds were typically 4% too high (65 crystals), and static ones from 20 to 40 were 16% off (20, mostly measured at room temperature)."}, "notes": ["The indices and the reflectance, at normal incidence, hold well below the gap and above the vibrations, and the polarisability is by Clausius and Mossotti's relation. A single permittivity is a mean over directions, and the single index and the reflectance follow from the mean electronic permittivity. The principal indices are listed lowest first, and the birefringence is their spread.", "Tensors have x along a and y in the plane of a and b, and a Born tensor is that of the atom at its site's listed position, with a row for each direction of the field. An element's sites are numbered in the structure's order.", "The listed frequencies are harmonic, at Γ and transverse, with each degenerate set given once. Stability away from Γ wasn't calculated.", "The static permittivity is for a cell that keeps its shape, so it leaves out any part from a piezoelectric strain.", "The values leave out spin–orbit coupling.", "The remaining notes are on the crystal's structure and ground state.", "The gap of a halide in r²SCAN is typically 25 to 35% too narrow, by our tests."], "values": {"static_permittivity": 34.4, "electronic_permittivity": 2.81, "ionic_permittivity": 31.6, "refractive_index": 1.68, "principal_refractive_indices": [1.624, 1.701, 1.701], "birefringence": 0.077, "reflectance_below_the_gap": 0.064, "electronic_polarisability_Å3_per_formula_unit": 12.1, "static_permittivity_tensor": [[47.2, 0, 0], [0, 47.2, 0], [0, 0, 8.88]], "electronic_permittivity_tensor": [[2.89, 0, 0], [0, 2.89, 0], [0, 0, 2.64]], "born_charges_e": [{"site": "Ba", "mean": 2.75, "tensor": [[2.64, -0.01, 0], [0.01, 2.64, 0], [0, 0, 2.97]]}, {"site": "Zn", "mean": 2.28, "tensor": [[2.61, -0.05, 0], [0.05, 2.61, 0], [0, 0, 1.61]]}, {"site": "Sn", "mean": 2.99, "tensor": [[3.14, 0.03, 0], [-0.03, 3.14, 0], [0, 0, 2.67]]}, {"site": "F1", "mean": -1.35, "tensor": [[-1.35, -0.19, 0.21], [-0.26, -1.58, -0.16], [0.17, -0.19, -1.12]]}, {"site": "F2", "mean": -1.32, "tensor": [[-1.06, -0.12, -0.19], [-0.07, -1.61, -0.36], [-0.17, -0.24, -1.3]]}], "infrared_active_frequencies_cm-1": [61, 85, 111, 113, 120, 130, 181, 198, 213, 226, 253, 290, 318, 344, 393, 454], "permittivity_that_each_adds": [25.6, 0.0, 0.75, 1.1, 0.28, 1.91, 0.22, 0.67, 0.03, 0.04, 0.16, 0.36, 0.25, 0.06, 0.18, 0.03], "other_optical_frequencies_cm-1": [], "highest_polar_longitudinal_frequency_cm-1": 471}, "structure": {"cell": {"a": 5.852, "c": 4.541}, "sites": [["Ba", "1a", 0, 0, 0], ["Zn", "1b", "1/3", "2/3", 0.3567], ["Sn", "1c", "2/3", "1/3", 0.4383], ["F", "3d", 0.1032, 0.7852, 0.5371], ["F", "3d", 0.4678, 0.0173, 0.1078]], "relaxed_in": "r²SCAN", "starting_structure": "a calculated one from the Alexandria database"}, "ground_state": {"method": "r²SCAN", "program": "dft", "energy_above_hull_meV_per_atom": 49, "magnetic_order": "none"}, "notes_on_the_results": {"notes": ["Of the 31.6 that the ions add to the mean permittivity, 25.6 comes from the vibration at 61 cm⁻¹ (kinetic energy 64% F and 35% Sn). The polar vibrations' mean frequency, weighted by what each adds and taken over inverse squares, is 66 cm⁻¹.", "The lowest optical vibration's kinetic energy is 64% F and 35% Sn, and the highest one's 98% F."]}, "run_times": {"this_property": ["r²SCAN DFPT Γ-point phonons, permittivity and Born charges with their ground state (9 atoms, 80 k-points, further k-points of its own for the field's response): 15 s on 16 vCPUs (Intel Xeon)."]}}